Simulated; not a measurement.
{"material": "amorphous Hf₀.₈Al₀.₂O₁.₉ on 3C-SiC", "family": "amorphous insulators on silicon, germanium and other cubic channels", "design": {"channel": "3C-SiC", "host": "Hf", "guest": "Al", "share": 0.2, "nitrogen": 0}, "what": "one cell of amorphous Hf₀.₈Al₀.₂O₁.₉", "formula": "Al8Hf32O76", "method": "Quenched from the melt with the learned potential PET-MAD, which also gave the vibrations, and relaxed with its cell in r²SCAN (our DFT code). The gap with vibrations is from one snapshot, so its difference from the gap at rest is noisy. A gap is at Γ. It passes over one filled level for every 20 anions, and up to as many empty ones that are spread over fewer than ten atoms. The optical permittivity is from r²SCAN in VASP.", "check_against_measurements": {"summary": "This method failed its check, against internal photoemission from one group on 12 channels and photoemission from seven groups on silicon. Between channels, a change in the insulator's conduction edge over the channel's valence edge was 0.68 eV off (root mean square), where 0.5 was allowed and predicting no change gives 0.70. A change of insulator was 0.69 eV off for electrons, against 0.64, and 0.87 for holes, against 0.92. Without silica, both were about twice as far off as predicting no change. Against internal photoemission, the conduction edges of insulators other than silica lay 0.5 eV too low on silicon, on average, and 0.5 eV too high on germanium. Barriers for holes were 0.7 eV too high on average, and Al₂O₃'s and HfO₂'s on silicon 0.9 to 2.3 eV too high. Nine of the alloy channels weren't compared, SiGe among them. The channel's gap, which the barrier for electrons subtracts, is unchecked, as are the density, the permittivity and the bonds.", "properties": {}}, "caveats": ["By our own rule, a cell is partly crystallised if its cations' strongest Bragg peak is over half a perfect crystal's. Glassy ones have 0.15 to 0.4 of it, and some lie between.", "The hybrid's gaps of these glasses can miss those of real films by about 2 eV either way. Silica's is 9.9 eV against a measured 8.9 (Afanas'ev and Stesmans, 2000)."], "quench_ps": 14.7, "partly_crystallised": false, "density_g_cm3": 7.856, "optical_permittivity_zz": 3.791, "gap_ev": {"r2scan": 4.603, "hse06": 5.686, "dielectric_dependent_pbe0": 6.573, "dielectric_dependent_pbe0_with_vibrations": 6.382}, "cations": {"Al": {"anions_around": 4.25, "median_bond_angstrom": 1.78}, "Hf": {"anions_around": 6.25, "median_bond_angstrom": 2.112}}, "largest_force_left_ev_angstrom": 0.019, "structure_from_learned_potential": {"lattice_angstrom": [[11.477, 0.0, 0.0], [0.0, 11.477, 0.0], [0.0, 0.0, 11.477]], "sites_fractional": [["O", 0.1512, 0.9617, 0.3769], ["Al", 0.1158, 0.2766, 0.8576], ["O", 0.9841, 0.8923, 0.2118], ["O", 0.0131, 0.4976, 0.4021], ["Hf", 0.8681, 0.5741, 0.0301], ["O", 0.6974, 0.9823, 0.5821], ["Hf", 0.1556, 0.7279, 0.761], ["O", 0.7489, 0.7824, 0.3362], ["Hf", 0.2666, 0.4853, 0.6684], ["O", 0.7729, 0.6414, 0.8747], ["O", 0.3314, 0.438, 0.2841], ["Hf", 0.0549, 0.042, 0.2551], ["O", 0.4349, 0.4957, 0.5827], ["Hf", 0.7166, 0.8111, 0.9435], ["O", 0.9549, 0.4928, 0.8844], ["O", 0.2114, 0.8048, 0.1163], ["Hf", 0.493, 0.6752, 0.6671], ["Hf", 0.2902, 0.0547, 0.4463], ["O", 0.5693, 0.7086, 0.963], ["Hf", 0.1421, 0.6234, 0.4447], ["O", 0.1558, 0.4172, 0.8058], ["O", 0.5658, 0.9261, 0.4273], ["O", 0.35, 0.2583, 0.146], ["O", 0.4019, 0.0611, 0.3068], ["O", 0.6642, 0.5784, 0.1023], ["Hf", 0.2211, 0.9368, 0.0169], ["O", 0.5029, 0.1637, 0.8412], ["O", 0.1404, 0.6048, 0.2613], ["Hf", 0.688, 0.8112, 0.4942], ["O", 0.6209, 0.1476, 0.3847], ["O", 0.0407, 0.7552, 0.4373], ["Hf", 0.4603, 0.9742, 0.8309], ["O", 0.1324, 0.6036, 0.627], ["O", 0.312, 0.6685, 0.4119], ["O", 0.921, 0.3332, 0.675], ["O", 0.9376, 0.0487, 0.407], ["O", 0.3451, 0.9036, 0.4933], ["Hf", 0.0243, 0.9093, 0.5019], ["Hf", 0.4715, 0.2346, 0.2849], ["O", 0.7797, 0.1247, 0.7501], ["O", 0.3291, 0.2422, 0.4295], ["Hf", 0.4606, 0.2969, 0.5666], ["Hf", 0.8702, 0.2741, 0.0771], ["O", 0.5497, 0.1138, 0.154], ["Al", 0.1064, 0.4995, 0.933], ["Al", 0.5846, 0.0581, 0.5085], ["Hf", 0.8, 0.157, 0.337], ["O", 0.6168, 0.9683, 0.9103], ["O", 0.7552, 0.4714, 0.4102], ["O", 0.777, 0.299, 0.2352], ["O", 0.3438, 0.3149, 0.7045], ["Al", 0.3559, 0.2106, 0.8181], ["O", 0.0406, 0.5561, 0.074], ["O", 0.7891, 0.8645, 0.7905], ["Hf", 0.9775, 0.1871, 0.5944], ["Al", 0.8058, 0.9847, 0.6945], ["O", 0.3116, 0.0659, 0.7676], ["O", 0.8691, 0.5376, 0.2105], ["O", 0.4509, 0.8121, 0.2639], ["O", 0.5531, 0.5592, 0.7705], ["Al", 0.4069, 0.7927, 0.4138], ["Hf", 0.6768, 0.0556, 0.0488], ["O", 0.7495, 0.1962, 0.9812], ["Hf", 0.545, 0.9664, 0.2588], ["Hf", 0.2108, 0.6363, 0.1038], ["O", 0.7874, 0.4196, 0.0406], ["O", 0.9909, 0.72, 0.7838], ["O", 0.5513, 0.3628, 0.1897], ["O", 0.8598, 0.8202, 0.5646], ["O", 0.1472, 0.0841, 0.5628], ["O", 0.8421, 0.2469, 0.4838], ["O", 0.4537, 0.1145, 0.5604], ["O", 0.61, 0.2758, 0.6422], ["Hf", 0.1483, 0.016, 0.7255], ["Hf", 0.179, 0.2551, 0.1088], ["O", 0.8091, 0.9482, 0.0316], ["O", 0.9544, 0.01, 0.6491], ["O", 0.171, 0.1816, 0.2818], ["O", 0.8586, 0.5401, 0.6436], ["O", 0.065, 0.2935, 0.4923], ["Hf", 0.8403, 0.7091, 0.7048], ["O", 0.1776, 0.6392, 0.9215], ["Hf", 0.6992, 0.4658, 0.2436], ["Al", 0.8691, 0.4438, 0.7669], ["O", 0.7329, 0.0143, 0.2388], ["Hf", 0.6227, 0.5277, 0.9159], ["O", 0.2461, 0.2266, 0.9254], ["Hf", 0.4292, 0.5257, 0.4019], ["O", 0.2389, 0.4607, 0.4939], ["O", 0.6717, 0.7133, 0.64], ["O", 0.1429, 0.0729, 0.0915], ["O", 0.4971, 0.4171, 0.9591], ["Hf", 0.1838, 0.3373, 0.3745], ["O", 0.3859, 0.6086, 0.1075], ["O", 0.0685, 0.1716, 0.7613], ["Hf", 0.4034, 0.4241, 0.102], ["O", 0.1598, 0.8942, 0.8611], ["O", 0.5146, 0.3628, 0.4132], ["O", 0.2278, 0.4387, 0.042], ["O", 0.1372, 0.8615, 0.6377], ["Hf", 0.886, 0.4255, 0.5039], ["O", 0.7307, 0.4, 0.822], ["O", 0.3219, 0.641, 0.7261], ["Al", 0.0181, 0.5104, 0.2378], ["O", 0.0314, 0.286, 0.9903], ["O", 0.0824, 0.3679, 0.2199], ["Hf", 0.5362, 0.698, 0.1439], ["O", 0.3845, 0.9478, 0.9805], ["O", 0.8284, 0.7397, 0.0681], ["O", 0.5522, 0.5804, 0.2878], ["Hf", 0.6658, 0.2374, 0.7975], ["O", 0.5173, 0.7107, 0.4885], ["O", 0.6204, 0.8611, 0.124], ["Hf", 0.8212, 0.8591, 0.1966], ["O", 0.9242, 0.15, 0.1953], ["O", 0.4717, 0.837, 0.7352]]}, "structure_after_r2scan": {"lattice_angstrom": [[11.276, 0.055, 0.287], [0.055, 11.738, 0.042], [0.287, 0.042, 11.415]], "sites_fractional": [["O", 0.1559, 0.9694, 0.3787], ["Al", 0.1144, 0.2791, 0.8564], ["O", 0.0167, 0.9086, 0.1642], ["O", 0.0076, 0.5007, 0.4052], ["Hf", 0.8641, 0.5756, 0.0346], ["O", 0.6939, 0.9789, 0.5854], ["Hf", 0.1534, 0.729, 0.7586], ["O", 0.7755, 0.7956, 0.3336], ["Hf", 0.2666, 0.4854, 0.6606], ["O", 0.7697, 0.6445, 0.8757], ["O", 0.3312, 0.427, 0.2785], ["Hf", 0.0628, 0.0486, 0.2569], ["O", 0.4346, 0.4782, 0.5746], ["Hf", 0.7172, 0.8111, 0.9496], ["O", 0.9532, 0.4955, 0.8869], ["O", 0.2273, 0.7861, 0.1144], ["Hf", 0.4914, 0.6977, 0.6723], ["Hf", 0.2948, 0.0543, 0.4538], ["O", 0.5639, 0.7143, 0.9687], ["Hf", 0.1388, 0.6231, 0.4415], ["O", 0.1535, 0.4167, 0.8011], ["O", 0.5797, 0.9296, 0.4188], ["O", 0.3536, 0.2552, 0.1391], ["O", 0.4053, 0.0598, 0.3085], ["O", 0.6691, 0.5808, 0.0996], ["Hf", 0.1818, 0.921, 0.0306], ["O", 0.495, 0.1621, 0.8448], ["O", 0.1443, 0.5976, 0.2587], ["Hf", 0.6969, 0.8152, 0.4907], ["O", 0.6226, 0.1478, 0.39], ["O", 0.0554, 0.7643, 0.43], ["Hf", 0.4502, 0.9787, 0.8507], ["O", 0.1308, 0.6063, 0.6238], ["O", 0.3165, 0.6631, 0.4141], ["O", 0.9108, 0.3321, 0.6841], ["O", 0.9272, 0.0228, 0.3895], ["O", 0.3473, 0.9028, 0.4955], ["Hf", 0.0233, 0.9105, 0.5035], ["Hf", 0.4722, 0.2312, 0.2763], ["O", 0.7515, 0.1228, 0.7658], ["O", 0.3307, 0.2396, 0.4256], ["Hf", 0.4683, 0.2938, 0.5605], ["Hf", 0.8697, 0.2751, 0.0832], ["O", 0.5544, 0.1115, 0.1519], ["Al", 0.1064, 0.4978, 0.9314], ["Al", 0.5834, 0.0518, 0.5085], ["Hf", 0.8004, 0.153, 0.3404], ["O", 0.6067, 0.9636, 0.9273], ["O", 0.7536, 0.4586, 0.4149], ["O", 0.7733, 0.2947, 0.2441], ["O", 0.3388, 0.3087, 0.6948], ["Al", 0.3506, 0.2058, 0.8073], ["O", 0.0405, 0.5533, 0.0752], ["O", 0.7832, 0.8646, 0.7892], ["Hf", 0.9797, 0.1916, 0.6062], ["Al", 0.7912, 0.9915, 0.7032], ["O", 0.3047, 0.0636, 0.7675], ["O", 0.8656, 0.5417, 0.218], ["O", 0.4522, 0.8115, 0.2671], ["O", 0.5408, 0.5726, 0.7704], ["Al", 0.4041, 0.788, 0.4169], ["Hf", 0.6882, 0.0592, 0.0427], ["O", 0.753, 0.2043, 0.9836], ["Hf", 0.5484, 0.9619, 0.254], ["Hf", 0.2174, 0.6252, 0.0961], ["O", 0.7928, 0.4196, 0.0589], ["O", 0.9874, 0.7155, 0.7873], ["O", 0.5537, 0.362, 0.1793], ["O", 0.8677, 0.8169, 0.5624], ["O", 0.1435, 0.0875, 0.569], ["O", 0.8511, 0.2353, 0.4853], ["O", 0.452, 0.1134, 0.5631], ["O", 0.6094, 0.2864, 0.6506], ["Hf", 0.1407, 0.0145, 0.734], ["Hf", 0.1805, 0.2546, 0.1043], ["O", 0.8184, 0.9482, 0.0192], ["O", 0.941, 0.0179, 0.6484], ["O", 0.1689, 0.185, 0.2819], ["O", 0.8616, 0.5408, 0.6444], ["O", 0.0647, 0.3019, 0.5013], ["Hf", 0.8406, 0.71, 0.7027], ["O", 0.1797, 0.6344, 0.9145], ["Hf", 0.6994, 0.4611, 0.2461], ["Al", 0.8695, 0.45, 0.7709], ["O", 0.7386, 0.0166, 0.2256], ["Hf", 0.6158, 0.5395, 0.9091], ["O", 0.245, 0.2323, 0.9207], ["Hf", 0.4214, 0.5112, 0.3976], ["O", 0.2379, 0.462, 0.4866], ["O", 0.6745, 0.7173, 0.6398], ["O", 0.1509, 0.0804, 0.0902], ["O", 0.5103, 0.4041, 0.9448], ["Hf", 0.1848, 0.3362, 0.3715], ["O", 0.3961, 0.5931, 0.1055], ["O", 0.0618, 0.1703, 0.7719], ["Hf", 0.4094, 0.4148, 0.09], ["O", 0.1424, 0.891, 0.8655], ["O", 0.52, 0.3572, 0.4006], ["O", 0.2329, 0.4368, 0.034], ["O", 0.1322, 0.867, 0.6413], ["Hf", 0.8834, 0.4198, 0.5082], ["O", 0.7275, 0.4123, 0.8293], ["O", 0.3201, 0.6424, 0.7101], ["Al", 0.0169, 0.5097, 0.239], ["O", 0.0321, 0.2936, 0.9931], ["O", 0.0817, 0.3686, 0.2227], ["Hf", 0.5366, 0.6945, 0.1491], ["O", 0.35, 0.9512, 0.9873], ["O", 0.8416, 0.7434, 0.0661], ["O", 0.5535, 0.579, 0.2932], ["Hf", 0.6525, 0.2528, 0.8093], ["O", 0.5221, 0.7278, 0.4952], ["O", 0.6355, 0.8499, 0.1304], ["Hf", 0.8425, 0.8689, 0.1855], ["O", 0.9314, 0.1542, 0.1981], ["O", 0.4635, 0.8454, 0.7506]]}, "run_times": ["r²SCAN and HSE06 on the channel's crystal in our DFT code (8 atoms): 9 s on 16 vCPUs (AMD EPYC).", "melt, quench and vibrations of the glass with PET-MAD, 6 runs (116 atoms): 1,861 to 2,797 s each on 4 vCPUs (AMD EPYC).", "r²SCAN relaxation of the glass in our DFT code, 6 runs (116 atoms): 190 to 754 s each on 16 vCPUs (AMD EPYC, Intel Xeon).", "levels of the glass in our DFT code, once with HSE06 and twice with dielectric-dependent PBE0, 6 runs (116 atoms): 586 to 992 s each on 16 vCPUs (AMD EPYC, Intel Xeon).", "melt and quench of the insulator on the channel with PET-MAD, 10 runs (237 atoms): 567 to 1,120 s each on 16 vCPUs (AMD EPYC, Intel Xeon).", "r²SCAN relaxation of the stack in our DFT code, 10 runs (237 atoms): 98 to 261 s each on 16 vCPUs (AMD EPYC, Intel Xeon)."]}